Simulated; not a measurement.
{"formula": "Zr3ZnC", "space_group": "Cmmm", "property": "electric field gradients and quadrupole couplings", "method": {"name": "r²SCAN", "program": "dft", "known_error": "In our tests on 74 crystals, 83 quadrupole couplings of various elements lay typically 10% from the measured ones, and within 25% four times in five, though small ones can be far off."}, "notes": ["The gradients are for atoms at rest. Vzz is the tensor's principal value of largest size. A coupling is the size of eQVzz/h, for the isotope's tabulated quadrupole moment Q (Stone, IAEA, INDC(NDS)-0833, 2021). A site's number counts its element's sites in the structure's order."], "caution": "Some of these results are doubtful; see the notes after them.", "values": {"sites": {"Zr1": {"Vzz_1e21_V_per_m2": 15.2, "asymmetry": 0.57, "isotope": "91Zr", "quadrupole_coupling_size_MHz": 64.5, "highest_NQR_line_MHz": 18.3}, "Zr2": {"Vzz_1e21_V_per_m2": 11.3, "asymmetry": 0.17, "isotope": "91Zr", "quadrupole_coupling_size_MHz": 48.1, "highest_NQR_line_MHz": 14.3}, "Zn1": {"Vzz_1e21_V_per_m2": -3.93, "asymmetry": 0.69, "Vzz_axis": "along a", "isotope": "67Zn", "quadrupole_coupling_size_MHz": 11.6, "highest_NQR_line_MHz": 3.22}, "Zn2": {"Vzz_1e21_V_per_m2": 6.89, "asymmetry": 0.73, "Vzz_axis": "along c", "isotope": "67Zn", "quadrupole_coupling_size_MHz": 20.3, "highest_NQR_line_MHz": 5.62}, "C": {"Vzz_1e21_V_per_m2": 0.18, "asymmetry": 0.76}}}, "structure": {"cell": {"a": 8.91, "b": 12.206, "c": 3.352}, "sites": [["Zr", "4i", 0, 0.3049, 0], ["Zr", "8q", 0.194, 0.1312, 0.5], ["Zn", "2a", 0, 0, 0], ["Zn", "2c", 0.5, 0, 0.5], ["C", "4e", 0.25, 0.25, 0]], "relaxed_in": "r²SCAN", "starting_structure": "a calculated one from the Alexandria database"}, "ground_state": {"method": "r²SCAN", "program": "dft", "energy_above_hull_meV_per_atom": 82, "magnetic_order": "none"}, "notes_on_the_results": {"notes": ["At Zr1, Zr2 and C, a coarser mesh of k-points may change the gradient by up to a quarter, or by 0.04 × 10²¹ V/m² where it is small.", "The remaining notes are on the crystal's structure and ground state.", "The crystal lies 82 meV per atom above another structure of this formula, one from Alexandria in space group Cmcm."]}, "run_times": {"this_property": ["r²SCAN single point with electric field gradients, 2 runs (10 atoms): 15 s (2,106 k-points) and 15 s (980 k-points) on 16 vCPUs."]}}